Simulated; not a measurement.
{"formula": "ScRh2Al", "space_group": "P4/mmm", "property": "plasma frequency and Fermi velocity", "method": {"name": "r²SCAN", "program": "The DFT code and BoltzTraP2 26.3.1", "known_error": "In our tests on 28 metals, its plasma frequencies missed the measured ones by 13% in the median and were mostly too high, most of all in the magnets Fe and FeSn, at 1.7 and 2.6 times the measured."}, "notes": ["BoltzTraP2 interpolated the bands from 2040 irreducible k-points. The sums over the Fermi surface are at 300 K, without spin–orbit coupling. The plasma frequency is Drude's, unscreened. All electrons are taken to have one mean free path λ, which isn't calculated. Correlations that make electrons heavier are left out."], "values": {"plasma_frequency_eV": 3.03, "rms_fermi_velocity_1e5_m_per_s": 6.01, "resistivity_times_mean_free_path_1e-16_ohm_m2": 34.3, "lowest_plasma_frequency_eV": 2.54, "highest_plasma_frequency_eV": 3.83, "resistivity_times_mean_free_path_along_best_axis_1e-16_ohm_m2": 24.4, "resistivity_times_mean_free_path_along_worst_axis_1e-16_ohm_m2": 43.2}, "structure": {"cell": {"a": 4.31, "c": 3.181}, "sites": [["Sc", "1a", 0, 0, 0], ["Rh", "2e", 0, 0.5, 0.5], ["Al", "1c", 0.5, 0.5, 0]], "relaxed_in": "r²SCAN", "starting_structure": "a calculated one from the Open Quantum Materials Database"}, "ground_state": {"method": "r²SCAN", "program": "dft", "energy_above_hull_meV_per_atom": 23, "magnetic_order": "none"}, "notes_on_the_results": {"notes": ["The plasma frequency is 2.54 eV in the ab plane and 3.83 along c, with a root mean square of 3.03. On their own k-mesh, these sums have 0.14 states per eV and atom at the Fermi level.", "The resistivity times λ is 43.2 × 10⁻¹⁶ Ω m² in the ab plane and 24.4 along c, with a harmonic mean of 34.3.", "The remaining notes are on the crystal's structure and ground state.", "The crystal lies 23 meV per atom above another structure of this formula, one from the Materials Project in space group Fm-3m."]}, "run_times": {"this_property": ["r²SCAN single point with band energies, 6 runs (4 atoms, 768 k-points): from 8 s to 11 s (both of those: bands at 320 k-points) on 4 vCPUs, summing to 56 s.", "r²SCAN single point with band energies (4 atoms, 768 k-points, bands at 2,040 k-points): 6 s on 16 vCPUs (AMD EPYC).", "BoltzTraP2, band interpolation and Boltzmann transport, 4 runs (4 atoms, 6 bands): from 9 s (135 irreducible k-points) to 43 s (2,040 irreducible k-points) on 4 vCPUs (AMD EPYC), summing to 72 s.", "Together these used 10 vCPU-minutes."]}}